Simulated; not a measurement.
{"material": "ReO₃ on ZnO(10-10)", "family": "contacts to zinc oxide and gallium oxide", "design": {"semiconductor": "ZnO", "face": "(10-10)", "contact": "ReO3"}, "name": "ReO₃ on ZnO(10-10)", "semiconductor": "ZnO", "semiconductor_face": "(10-10)", "contact": "ReO3", "contact_structure": "relaxed from COD 1010031", "contact_space_group": "Pm-3m", "spin": "none, so any magnetic order is left out", "terminating_element": null, "segregated_element": null, "method": "Periodic cells of alternating semiconductor and contact, each with two interfaces and its own orientation of the contact, which takes the strain. The learned potential PET-MAD chose each cell's endings and arrangement. Our DFT code then relaxed all but the semiconductor's middle in r²SCAN (PAW, 480 eV). A barrier joins r²SCAN's Fermi level to the bulk's HSE06 band edges through the electrostatic potential in that middle, with spin–orbit coupling in the valence edge. It and the interface energy are means of the cell's two interfaces. The interface energy is against the bulk semiconductor and the strained contact, whose strain energy is the learned potential's, at the chemical potentials given, which are in the middle of any range that is left free, and against the pure element for any added atoms. That with no reservoir has each cell at the potentials that favour it least, of those that the two crystals allow. A relaxation has settled once its forces are under 0.12 eV/Å and the next step promises under 0.03 eV, or once they are under 0.35 eV/Å and two steps have gained under 0.03 eV.", "check_against_measurements": {"summary": "This method failed its comparison with measurements on such contacts. Against published electron barriers of 28 contacts on ZnO and β-Ga₂O₃, it was 0.57 eV off (root mean square), and 0.28 eV too low on average. The difference between two contacts was 0.75 eV off, which is worse than the 0.25 eV of predicting none, as it makes barriers vary with the metal far more than measured ones do. Compounds and interface energies are unchecked. That comparison came before the search was made to favour stoichiometric faces, and a rerun of most of its cases was still worse than predicting none. The calculated gaps of ZnO and β-Ga₂O₃ are only 2.50 and 4.19 eV, against a measured 3.35 (as quoted in Allen's thesis, University of Canterbury, 2008) and 4.88 (as quoted by Mock et al., Physical Review B 96, 245205, 2017), so hole barriers are probably too low. So these values are this method's, and aren't known to be a real contact's.", "properties": {}}, "notes": ["with one cell, the barrier is that of the arrangement found, and another search could give a different one", "every interface is clean and at 0 K; the search lets the outer 3 to 4 Å of each crystal mix, which for a reactive metal can take up most or all of the contact, as that may be only 11 Å thick", "the search is short and can miss the lowest arrangement, and the barriers have no image lowering or band bending", "the k-mesh is shifted to leave out the zone's centre, so states at a band's very edge aren't sampled; a negative barrier means that the Fermi level lies in the band, and its size is rough", "VASP supplied the band edges' small steps from the k-mesh to the true extrema, and the spin–orbit shift"], "electron_barrier_eV": 0.83, "hole_barrier_eV": 1.67, "hse06_band_gap_eV": 2.5, "interface_energy_J_per_m2": 0.91, "interface_energy_with_no_reservoir_J_per_m2": 1.28, "values_are": "means over the cells", "cells_without_a_result": 0, "barrier_standard_error_eV": 0.36, "barrier_standard_error_is": "from the difference between a cell's two interfaces", "chemical_potentials_against_the_elements_eV": {"Zn": -2.1, "O": -1.18, "Re": -3.53}, "cells": [{"contact_face": "(111)", "contact_strains_percent": [5.9, -1.4], "area_angstrom2": 50.8, "formula": "O85Re12Zn47", "electron_barrier_eV": 0.83, "hole_barrier_eV": 1.67, "interface_energy_J_per_m2": 0.91, "rough_electron_barriers_at_the_semiconductors_upper_and_lower_faces_from_the_field_in_its_middle_eV": [1.19, 0.46], "k_mesh": [6, 4, 1], "largest_force_eV_per_angstrom": 0.049, "relaxation_settled": true, "thickest_mixed_layer_angstrom": 0.8, "contact_atoms": 45, "contact_atoms_over_3.6_angstrom_from_the_semiconductors": 22, "structure_from_the_learned_potential": {"lattice_angstrom": [[0.0, 5.226, 0.0], [-9.716, 0.0, 0.0], [2.087, 1.302, 34.737]], "species": ["O", "O", "O", "O", "O", "O", "Re", "Re", "O", "O", "O", "O", "O", "O", "O", "Re", "Re", "O", "O", "O", "Zn", "Zn", "O", "O", "O", "Zn", "O", "Zn", "O", "Zn", "Zn", "O", "Zn", "O", "O", "O", "Zn", "Zn", "Zn", "O", "Zn", "O", "Zn", "O", "Zn", "O", "Zn", "O", "Zn", "O", "Zn", "O", "Zn", "O", "Zn", "O", "Zn", "O", "Zn", "O", "Zn", "O", "Zn", "O", "Zn", "O", "Zn", "O", "Zn", "O", "Zn", "O", "Zn", "O", "Zn", "O", "Zn", "O", "Zn", "O", "Zn", "O", "Zn", "O", "Zn", "O", "Zn", "Zn", "Zn", "O", "O", "O", "O", "O", "O", "Zn", "Zn", "Zn", "Zn", "Zn", "Zn", "O", "O", "O", "O", "O", "Zn", "O", "Zn", "Zn", "Zn", "Zn", "O", "O", "O", "O", "O", "O", "Re", "Re", "O", "O", "O", "O", "O", "O", "Re", "Re", "O", "O", "O", "O", "O", "O", "Re", "Re", "O", "O", "O", "O", "O", "O", "Re", "Re"], "cartesian_positions_angstrom": [[-4.218, 0.878, -13.982], [-4.474, 3.504, -13.927], [-6.756, 1.901, -13.939], [-9.134, 3.348, -13.9], [-1.89, 4.551, -13.866], [-9.248, 0.746, -13.794], [-3.444, 4.744, -12.907], [-8.34, 2.057, -12.83], [-7.242, 3.425, -12.054], [-5.118, 5.126, -11.846], [-2.577, 0.846, -11.83], [-3.163, 3.527, -11.696], [0.079, 2.083, -11.548], [-7.537, 0.74, -11.65], [-0.514, 4.697, -11.222], [-6.544, 4.652, -10.846], [-1.322, 0.783, -10.386], [-5.324, 3.416, -10.025], [-1.716, 2.523, -9.839], [-7.827, 3.761, -9.693], [-3.449, 3.366, -9.643], [-9.658, 3.315, -9.613], [-6.285, 0.544, -9.32], [-2.576, 5.218, -9.343], [-9.729, 0.789, -9.113], [-6.625, 2.36, -9.016], [-3.324, 3.222, -7.573], [-6.455, 5.095, -7.437], [-0.023, 3.324, -7.534], [-9.675, 0.036, -7.319], [-3.183, 5.174, -7.361], [-6.492, 3.16, -7.266], [-1.654, 2.653, -6.667], [-4.825, 0.583, -6.561], [-8.025, 0.639, -6.514], [-1.615, 0.677, -6.498], [-8.216, 2.618, -6.507], [-4.805, 2.561, -6.497], [-4.86, -0.004, -4.656], [-4.851, 3.245, -4.655], [-1.62, -0.01, -4.639], [-1.626, 3.239, -4.73], [-8.089, 0.002, -4.642], [-8.111, 3.255, -4.65], [-6.478, 2.62, -3.74], [-6.478, 0.64, -3.74], [-3.239, 2.62, -3.74], [-3.239, 0.64, -3.74], [0.0, 2.62, -3.74], [0.0, 0.64, -3.74], [-3.239, 0.008, -1.87], [-3.239, 3.253, -1.87], [0.0, 0.008, -1.87], [0.0, 3.253, -1.87], [-6.478, 0.008, -1.87], [-6.478, 3.253, -1.87], [-4.858, 2.62, -0.935], [-4.858, 0.64, -0.935], [-1.619, 2.62, -0.935], [-1.619, 0.64, -0.935], [-8.097, 2.62, -0.935], [-8.097, 0.64, -0.935], [-1.619, 0.008, 0.935], [-1.619, 3.253, 0.935], [-8.097, 0.008, 0.935], [-8.097, 3.253, 0.935], [-4.858, 0.008, 0.935], [-4.858, 3.253, 0.935], [-3.239, 2.62, 1.87], [-3.239, 0.64, 1.87], [0.0, 2.62, 1.87], [0.0, 0.64, 1.87], [-6.478, 2.62, 1.87], [-6.478, 0.64, 1.87], [0.0, 0.008, 3.74], [0.0, 3.253, 3.74], [-6.478, 0.008, 3.74], [-6.478, 3.253, 3.74], [-3.239, 0.008, 3.74], [-3.239, 3.253, 3.74], [-1.616, 2.622, 4.668], [-1.622, 0.647, 4.636], [-8.097, 2.631, 4.699], [-8.098, 0.648, 4.654], [-4.862, 2.627, 4.685], [-4.854, 0.648, 4.647], [-1.623, 5.226, 6.491], [-4.849, 5.236, 6.511], [-8.101, 5.252, 6.533], [-1.606, 3.252, 6.533], [-4.864, 3.253, 6.563], [-8.101, 3.263, 6.577], [-6.456, 0.658, 7.388], [-0.033, 0.652, 7.396], [-3.224, 0.648, 7.422], [-3.222, 2.621, 7.448], [-6.488, 2.624, 7.521], [-9.721, 2.62, 7.519], [-9.7, 5.228, 9.27], [-3.21, 5.246, 9.28], [-6.503, 5.261, 9.284], [-3.176, 3.274, 9.326], [-0.054, 3.263, 9.404], [-6.482, 3.284, 9.427], [-8.11, 0.732, 9.93], [-4.846, 0.703, 10.076], [-4.807, 2.69, 10.17], [-1.608, 0.622, 10.243], [-8.135, 2.589, 10.277], [-1.63, 2.575, 10.346], [-1.423, 5.017, 11.956], [-4.926, 0.638, 12.014], [-4.373, 2.541, 12.201], [-1.826, 3.076, 12.249], [-8.516, 2.304, 12.284], [-6.731, 0.383, 12.408], [-9.292, 5.014, 12.476], [-3.384, 4.997, 12.59], [-8.175, 0.911, 13.289], [-3.278, 3.332, 13.475], [-2.612, 1.918, 14.442], [-4.812, 3.564, 14.492], [-0.036, 1.068, 14.532], [-7.151, 2.038, 14.498], [-7.423, 4.644, 14.601], [-2.143, 4.477, 14.623], [-6.536, 3.433, 15.587], [-1.527, 0.733, 15.595], [-3.169, 0.646, 16.596], [-8.016, 3.228, 16.674], [-0.566, 4.77, 16.647], [-5.514, 2.139, 16.577], [-0.876, 2.141, 16.68], [-5.695, 4.746, 16.64], [-9.644, 3.38, 17.735], [-4.741, 0.808, 17.632], [-1.49, 3.561, 18.732], [-6.343, 0.895, 18.742], [-8.866, 2.039, 18.808], [-4.023, 4.692, 18.732], [-8.677, 4.649, 18.736], [-3.821, 2.083, 18.653], [-7.888, 0.752, 19.784], [-3.121, 3.431, 19.768]]}, "structure_relaxed_in_r2scan": {"lattice_angstrom": [[0.0, 5.226, 0.0], [-9.716, 0.0, 0.0], [2.058, 1.315, 34.768]], "species": ["O", "O", "O", "O", "O", "O", "Re", "Re", "O", "O", "O", "O", "O", "O", "O", "Re", "Re", "O", "O", "O", "Zn", "Zn", "O", "O", "O", "Zn", "O", "Zn", "O", "Zn", "Zn", "O", "Zn", "O", "O", "O", "Zn", "Zn", "Zn", "O", "Zn", "O", "Zn", "O", "Zn", "O", "Zn", "O", "Zn", "O", "Zn", "O", "Zn", "O", "Zn", "O", "Zn", "O", "Zn", "O", "Zn", "O", "Zn", "O", "Zn", "O", "Zn", "O", "Zn", "O", "Zn", "O", "Zn", "O", "Zn", "O", "Zn", "O", "Zn", "O", "Zn", "O", "Zn", "O", "Zn", "O", "Zn", "Zn", "Zn", "O", "O", "O", "O", "O", "O", "Zn", "Zn", "Zn", "Zn", "Zn", "Zn", "O", "O", "O", "O", "O", "Zn", "O", "Zn", "Zn", "Zn", "Zn", "O", "O", "O", "O", "O", "O", "Re", "Re", "O", "O", "O", "O", "O", "O", "Re", "Re", "O", "O", "O", "O", "O", "O", "Re", "Re", "O", "O", "O", "O", "O", "O", "Re", "Re"], "cartesian_positions_angstrom": [[-4.209, 0.869, -13.982], [-4.445, 3.505, -13.952], [-6.754, 1.908, -13.939], [-9.126, 3.337, -13.925], [-1.871, 4.553, -13.875], [-9.208, 0.735, -13.845], [-3.424, 4.72, -12.954], [-8.34, 2.05, -12.829], [-7.266, 3.4, -12.04], [-5.136, 5.096, -11.873], [-2.574, 0.863, -11.843], [-3.15, 3.549, -11.708], [0.074, 2.059, -11.595], [-7.547, 0.718, -11.657], [-0.527, 4.675, -11.163], [-6.538, 4.643, -10.856], [-1.363, 0.783, -10.391], [-5.322, 3.402, -10.028], [-1.71, 2.531, -9.838], [-7.829, 3.768, -9.684], [-3.453, 3.354, -9.642], [-9.667, 3.352, -9.586], [-6.276, 0.543, -9.334], [-2.615, 5.228, -9.353], [-9.753, 0.806, -9.116], [-6.635, 2.356, -9.023], [-3.319, 3.228, -7.563], [-6.458, 5.098, -7.457], [-0.022, 3.344, -7.518], [-9.678, 0.063, -7.328], [-3.182, 5.181, -7.366], [-6.489, 3.167, -7.271], [-1.652, 2.657, -6.663], [-4.829, 0.586, -6.566], [-8.022, 0.65, -6.518], [-1.618, 0.683, -6.492], [-8.206, 2.63, -6.509], [-4.809, 2.563, -6.496], [-4.86, -0.003, -4.661], [-4.851, 3.247, -4.653], [-1.62, -0.011, -4.637], [-1.625, 3.24, -4.726], [-8.089, 0.005, -4.647], [-8.11, 3.259, -4.648], [-6.478, 2.62, -3.74], [-6.478, 0.64, -3.74], [-3.239, 2.62, -3.74], [-3.239, 0.64, -3.74], [0.0, 2.62, -3.74], [0.0, 0.64, -3.74], [-3.239, 0.008, -1.87], [-3.239, 3.253, -1.87], [0.0, 0.008, -1.87], [0.0, 3.253, -1.87], [-6.478, 0.008, -1.87], [-6.478, 3.253, -1.87], [-4.858, 2.62, -0.935], [-4.858, 0.64, -0.935], [-1.619, 2.62, -0.935], [-1.619, 0.64, -0.935], [-8.097, 2.62, -0.935], [-8.097, 0.64, -0.935], [-1.619, 0.008, 0.935], [-1.619, 3.253, 0.935], [-8.097, 0.008, 0.935], [-8.097, 3.253, 0.935], [-4.858, 0.008, 0.935], [-4.858, 3.253, 0.935], [-3.239, 2.62, 1.87], [-3.239, 0.64, 1.87], [0.0, 2.62, 1.87], [0.0, 0.64, 1.87], [-6.478, 2.62, 1.87], [-6.478, 0.64, 1.87], [0.0, 0.008, 3.74], [0.0, 3.253, 3.74], [-6.478, 0.008, 3.74], [-6.478, 3.253, 3.74], [-3.239, 0.008, 3.74], [-3.239, 3.253, 3.74], [-1.616, 2.62, 4.665], [-1.622, 0.648, 4.636], [-8.098, 2.629, 4.696], [-8.098, 0.649, 4.654], [-4.861, 2.625, 4.682], [-4.854, 0.648, 4.646], [-1.618, 5.228, 6.49], [-4.843, 5.238, 6.511], [-8.1, 5.254, 6.534], [-1.607, 3.256, 6.528], [-4.859, 3.258, 6.558], [-8.102, 3.266, 6.574], [-6.454, 0.662, 7.384], [-0.03, 0.655, 7.403], [-3.219, 0.651, 7.425], [-3.22, 2.623, 7.447], [-6.482, 2.625, 7.504], [-9.726, 2.622, 7.507], [-9.698, 5.235, 9.28], [-3.193, 5.247, 9.281], [-6.493, 5.265, 9.278], [-3.169, 3.276, 9.323], [-0.059, 3.265, 9.396], [-6.471, 3.286, 9.414], [-8.1, 0.722, 9.953], [-4.836, 0.704, 10.077], [-4.8, 2.699, 10.174], [-1.599, 0.624, 10.266], [-8.132, 2.587, 10.223], [-1.63, 2.581, 10.36], [-1.436, 5.053, 12.004], [-4.882, 0.653, 12.009], [-4.384, 2.56, 12.201], [-1.833, 3.078, 12.26], [-8.472, 2.318, 12.275], [-6.701, 0.367, 12.408], [-9.292, 5.036, 12.522], [-3.368, 5.006, 12.623], [-8.127, 0.93, 13.258], [-3.282, 3.325, 13.502], [-2.622, 1.892, 14.431], [-4.795, 3.553, 14.495], [-0.073, 1.061, 14.544], [-7.193, 1.986, 14.526], [-7.42, 4.596, 14.586], [-2.137, 4.442, 14.649], [-6.571, 3.432, 15.63], [-1.52, 0.719, 15.588], [-3.155, 0.664, 16.598], [-8.034, 3.246, 16.698], [-0.599, 4.764, 16.678], [-5.543, 2.14, 16.579], [-0.881, 2.133, 16.699], [-5.705, 4.739, 16.621], [-9.691, 3.371, 17.764], [-4.737, 0.802, 17.634], [-1.52, 3.534, 18.748], [-6.357, 0.856, 18.734], [-8.861, 2.025, 18.808], [-4.022, 4.68, 18.726], [-8.712, 4.64, 18.765], [-3.855, 2.075, 18.681], [-7.876, 0.748, 19.77], [-3.157, 3.423, 19.779]]}}], "notes_on_the_results": {"notes": ["the search could add or remove atoms at the chemical potentials given, as if from a reservoir, and the interface energy includes what that gained; had the two crystals been their only source, with pure elements left over, the same cells would give 1.28 J/m², or less if those elements reacted in turn"]}, "run_times": ["structure search with the learned potential PET-MAD (144 atoms): 1,326 s on 16 vCPUs (AMD EPYC).", "r²SCAN relaxation in our DFT code (144 atoms): 209 s on 16 vCPUs (Intel Xeon).", "r²SCAN single point in our DFT code (144 atoms): 856 s on 16 vCPUs (Intel Xeon)."]}